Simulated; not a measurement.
{"material": "amorphous Be₀.₇Si₀.₃O₁.₃ on monolayer WS₂", "family": "amorphous insulators on monolayer channels", "design": {"channel": "WS2", "host": "Be", "guest": "Si", "share": 0.3, "nitrogen": 0}, "what": "one periodic stack of amorphous Be₀.₇Si₀.₃O₁.₃ and monolayer WS₂, with two interfaces", "formula": "Be45W12H8O87S24Si19", "method": "A stack is periodic, with one perfect trigonal prismatic sheet of 12 formula units between the two faces of a film of the insulator. The film was melted and quenched alone by the learned potential PET-MAD, with every mass set to 25 u, and four hydrogens on each face, which extra anions balance (two H₂O in an oxide). Restraints kept it within 21 Å, the anions apart, and each hydrogen on an anion near its face. That potential, with D3's dispersion, laid the sheet on the film and set the stack's height. Then r²SCAN+rVV10 relaxed its atoms for up to about eight steps at Γ, and r²SCAN at one other k-point lined up the sheet and the film's middle by the potentials at their atoms. The insulator's edges are medians over 6 cells of the glass alone, which PET-MAD quenched and r²SCAN relaxed. They are from PBE0 with 1/ε∞ of exact exchange, in one snapshot of PET-MAD's zero-point and 300 K vibrations. The sheet is cut from the 2H crystal, as r²SCAN+rVV10 relaxes that. Its edges are the free sheet's in HSE06, each moved as spin–orbit coupling moves r²SCAN's. The code is our DFT code, but for the crystal, the spin–orbit shifts and the glass's ε∞, which are VASP's.", "check_against_measurements": {"summary": "This method failed its check, against 20 barriers for holes by photoemission on MoS₂ and WS₂ of one or more layers. A change of insulator was 1.31 eV off (root mean square), where 0.5 was allowed and predicting no change gives 1.28. The values were 1.0 eV off, and the worst, one each of TiO₂ and ZnO, 2.5 eV. Three changes of channel on silica were 0.95 eV off, against 0.57. Six conduction edges by internal photoemission were from 0.4 eV too low to 1.4 eV too high. These figures are from before hydrogen was tethered to the anions in the melt. The channel's gap, which the barrier for electrons subtracts, is unchecked, as are the density, the permittivity and the bonds.", "properties": {}}, "caveats": ["The barriers rest on the dipoles of the film's faces, which the potential and the assumed amount of hydrogen set, and the standard errors leave that out. The potential feels no long-range field, and nothing keeps a film unpolarised. So a stack's barriers are for the film's middle, between faces whose own can differ by 2 eV. An insulator that is grown on a sheet may meet it quite differently, and its screening of the sheet's gap isn't included.", "A stack has a gap if r²SCAN gives it over 0.3 eV at its one k-point. The others are averaged in, and the mean is unsound if they are the majority.", "By our own rule, a cell is partly crystallised if its cations' strongest Bragg peak is over half a perfect crystal's. Glassy ones have 0.15 to 0.4 of it, and some lie between.", "The hybrid's gaps of these glasses can miss those of real films by about 2 eV either way. Silica's is 9.9 eV against a measured 8.9 (Afanas'ev and Stesmans, 2000).", "The quick quench leaves defects in some films, such as molecules of water, or silicon with under four anions."], "this_stack": {"electron_barrier_ev": 2.785, "hole_barrier_ev": 3.682, "r2scan_gap_at_one_k_point_ev": 2.491}, "mean_of_all_stacks": {"electron_barrier_ev": 2.734, "hole_barrier_ev": 3.732, "percent_with_a_gap": 100.0}, "partly_crystallised": false, "strongest_bragg_peak_of_the_cations": 0.197, "closest_pair_across_without_hydrogen": {"atoms": "S–O", "angstrom": 3.08}, "hydrogens_on_no_anion": 0, "oxygens_with_two_or_more_hydrogens": 0, "silicons_with_under_four_anions": 0, "quench_ps": 14.7, "structure_from_learned_potential": {"lattice_angstrom": [[10.97, 0.0, 0.0], [-5.485, 9.5, 0.0], [0.0, 0.0, 25.074]], "sites_fractional": [["W", 0.1664, 0.6644, 0.0665], ["S", 0.8334, 0.3307, 0.0044], ["S", 0.8329, 0.3316, 0.1291], ["W", 0.3329, 0.9978, 0.067], ["S", 0.9999, 0.6651, 0.0044], ["S", 0.9995, 0.6637, 0.129], ["W", 0.1677, 0.1644, 0.0679], ["S", 0.8344, 0.8326, 0.0046], ["S", 0.8315, 0.83, 0.129], ["W", 0.3321, 0.4974, 0.0661], ["S", 0.001, 0.1637, 0.0065], ["S", 0.9991, 0.1649, 0.1296], ["W", 0.4994, 0.8319, 0.066], ["S", 0.1651, 0.497, 0.0041], ["S", 0.1662, 0.4979, 0.1287], ["W", 0.4991, 0.3307, 0.0664], ["S", 0.1664, 0.9982, 0.0052], ["S", 0.1667, 0.9975, 0.1299], ["W", 0.6662, 0.6645, 0.0657], ["S", 0.3319, 0.3298, 0.0044], ["S", 0.3343, 0.3333, 0.1294], ["W", 0.8322, 0.9973, 0.0674], ["S", 0.4995, 0.6648, 0.0035], ["S", 0.4993, 0.6651, 0.1271], ["W", 0.6662, 0.1647, 0.0668], ["S", 0.3325, 0.8318, 0.004], ["S", 0.3332, 0.8308, 0.1289], ["W", 0.8331, 0.4976, 0.0664], ["S", 0.4993, 0.1639, 0.0043], ["S", 0.4999, 0.1653, 0.1292], ["W", 0.0003, 0.8313, 0.0672], ["S", 0.6663, 0.4974, 0.0038], ["S", 0.6661, 0.4985, 0.1277], ["W", 0.9996, 0.3318, 0.0671], ["S", 0.6678, 0.9989, 0.0044], ["S", 0.6654, 0.9977, 0.1291], ["Be", 0.9085, 0.0523, 0.5419], ["O", 0.6445, 0.8133, 0.4557], ["Be", 0.6952, 0.5056, 0.3642], ["O", 0.8897, 0.9993, 0.4123], ["O", 0.1048, 0.589, 0.6545], ["Be", 0.12, 0.849, 0.7504], ["O", 0.243, 0.8195, 0.74], ["O", 0.1656, 0.0772, 0.4425], ["O", 0.4539, 0.9228, 0.3962], ["Si", 0.506, 0.6989, 0.7411], ["O", 0.1632, 0.9888, 0.7835], ["Be", 0.9165, 0.6046, 0.5373], ["O", 0.5372, 0.6608, 0.2436], ["Be", 0.1182, 0.1058, 0.7634], ["O", 0.3744, 0.3098, 0.4475], ["O", 0.4448, 0.528, 0.7582], ["O", 0.2081, 0.4613, 0.342], ["Be", 0.199, 0.2201, 0.4085], ["O", 0.4539, 0.4144, 0.5553], ["Si", 0.2419, 0.4105, 0.2834], ["Be", 0.7764, 0.1689, 0.4956], ["O", 0.2723, 0.6447, 0.424], ["O", 0.9437, 0.4126, 0.3914], ["O", 0.9713, 0.7636, 0.7303], ["Si", 0.5606, 0.149, 0.3077], ["Be", 0.569, 0.7331, 0.6273], ["O", 0.9085, 0.3654, 0.7079], ["Be", 0.9678, 0.4768, 0.4509], ["O", 0.437, 0.7683, 0.7794], ["O", 0.3224, 0.2323, 0.6359], ["Be", 0.6153, 0.6621, 0.4316], ["O", 0.3887, 0.4045, 0.2787], ["Be", 0.4387, 0.9956, 0.5085], ["O", 0.4147, 0.1544, 0.3109], ["O", 0.4663, 0.5663, 0.4075], ["Si", 0.2789, 0.0246, 0.8356], ["O", 0.1115, 0.2916, 0.4242], ["O", 0.949, 0.8268, 0.4652], ["Si", 0.9526, 0.1871, 0.8333], ["Be", 0.3336, 0.9358, 0.6923], ["O", 0.3455, 0.9208, 0.8322], ["Be", 0.3876, 0.7301, 0.5382], ["Be", 0.999, 0.9685, 0.4381], ["O", 0.7271, 0.1425, 0.6202], ["Si", 0.7833, 0.6443, 0.628], ["Si", 0.8977, 0.6847, 0.4346], ["O", 0.1892, 0.4529, 0.7187], ["O", 0.539, 0.4022, 0.359], ["Si", 0.3124, 0.2711, 0.5746], ["O", 0.1418, 0.9258, 0.3279], ["Si", 0.3014, 0.7829, 0.7943], ["O", 0.237, 0.8771, 0.6396], ["Si", 0.3638, 0.2207, 0.6963], ["Be", 0.0557, 0.2293, 0.6014], ["O", 0.8864, 0.8744, 0.8309], ["O", 0.9178, 0.1697, 0.5076], ["O", 0.6772, 0.9263, 0.3593], ["O", 0.9803, 0.3292, 0.8041], ["O", 0.7188, 0.2432, 0.7833], ["O", 0.0613, 0.446, 0.4859], ["Si", 0.6487, 0.9992, 0.6591], ["Si", 0.826, 0.9176, 0.7809], ["O", 0.3918, 0.8447, 0.4957], ["O", 0.3687, 0.0843, 0.71], ["O", 0.8054, 0.8883, 0.5441], ["Si", 0.6532, 0.7841, 0.5186], ["Be", 0.8511, 0.2284, 0.6674], ["O", 0.9333, 0.0125, 0.3032], ["O", 0.8045, 0.0538, 0.8033], ["Be", 0.9901, 0.172, 0.2952], ["Be", 0.0425, 0.9809, 0.8451], ["O", 0.6892, 0.0761, 0.4496], ["O", 0.9193, 0.193, 0.8948], ["O", 0.6666, 0.2653, 0.2669], ["Si", 0.165, 0.7192, 0.6118], ["O", 0.7234, 0.2522, 0.5283], ["Be", 0.7289, 0.9608, 0.4251], ["O", 0.9628, 0.0719, 0.5995], ["Be", 0.8186, 0.2651, 0.365], ["Be", 0.2195, 0.5498, 0.4745], ["Be", 0.2526, 0.0742, 0.3311], ["Si", 0.0725, 0.443, 0.6796], ["Be", 0.7203, 0.4175, 0.2801], ["O", 0.8855, 0.812, 0.6406], ["O", 0.0487, 0.6859, 0.5684], ["O", 0.9006, 0.5651, 0.4752], ["O", 0.6155, 0.2999, 0.6199], ["O", 0.3352, 0.5748, 0.5141], ["Be", 0.2873, 0.4077, 0.7393], ["Be", 0.0426, 0.296, 0.4779], ["O", 0.9494, 0.9875, 0.7332], ["Si", 0.3223, 0.1524, 0.4712], ["Be", 0.3507, 0.5988, 0.3829], ["O", 0.4341, 0.0952, 0.4625], ["Be", 0.457, 0.4218, 0.4048], ["O", 0.5213, 0.9865, 0.2949], ["Si", 0.6346, 0.1949, 0.5814], ["O", 0.2518, 0.2449, 0.7347], ["Be", 0.8433, 0.9204, 0.6102], ["O", 0.0695, 0.1425, 0.8202], ["O", 0.4788, 0.6955, 0.6795], ["O", 0.3163, 0.752, 0.5887], ["O", 0.7477, 0.0901, 0.7088], ["O", 0.4864, 0.0448, 0.5683], ["Be", 0.2379, 0.6268, 0.3083], ["O", 0.1071, 0.2769, 0.2607], ["Be", 0.5315, 0.5254, 0.2574], ["Be", 0.3912, 0.9135, 0.6095], ["O", 0.735, 0.6216, 0.4102], ["O", 0.1854, 0.3007, 0.5674], ["O", 0.6615, 0.5054, 0.2487], ["Be", 0.1039, 0.7786, 0.3388], ["Be", 0.6153, 0.536, 0.5607], ["Si", 0.8754, 0.3731, 0.7732], ["Be", 0.3655, 0.801, 0.4378], ["O", 0.2999, 0.1467, 0.5355], ["Be", 0.4319, 0.5164, 0.5166], ["O", 0.9155, 0.209, 0.3417], ["Si", 0.5168, 0.8841, 0.3431], ["O", 0.6272, 0.6238, 0.6169], ["O", 0.5218, 0.3617, 0.7086], ["O", 0.11, 0.6462, 0.3158], ["O", 0.6761, 0.7984, 0.7572], ["O", 0.7058, 0.5675, 0.771], ["O", 0.1636, 0.995, 0.8805], ["Be", 0.8512, 0.0181, 0.3545], ["O", 0.272, 0.5596, 0.2522], ["Be", 0.0558, 0.3459, 0.3771], ["O", 0.7816, 0.5739, 0.5697], ["Be", 0.8559, 0.6046, 0.7411], ["O", 0.5418, 0.7747, 0.5629], ["Be", 0.4062, 0.2976, 0.3243], ["Be", 0.9653, 0.5517, 0.3505], ["Be", 0.564, 0.0804, 0.4191], ["O", 0.9976, 0.6898, 0.3866], ["O", 0.0059, 0.3055, 0.6399], ["Be", 0.9396, 0.8613, 0.6983], ["O", 0.6061, 0.6164, 0.5074], ["Be", 0.7265, 0.1147, 0.7672], ["O", 0.8065, 0.4956, 0.3292], ["O", 0.7795, 0.5425, 0.6765], ["O", 0.2519, 0.2131, 0.3509], ["O", 0.4007, 0.7189, 0.3333], ["O", 0.6473, 0.1872, 0.3667], ["Be", 0.5565, 0.4805, 0.7499], ["O", 0.701, 0.8934, 0.6403], ["O", 0.4102, 0.1851, 0.8328], ["O", 0.1823, 0.6439, 0.8232], ["Be", 0.6429, 0.3921, 0.6674], ["O", 0.9173, 0.5322, 0.7798], ["O", 0.4848, 0.9474, 0.6643], ["H", 0.9966, 0.9742, 0.3067], ["H", 0.7361, 0.5888, 0.2325], ["H", 0.6128, 0.7396, 0.226], ["H", 0.3746, 0.619, 0.2427], ["H", 0.4969, 0.1947, 0.8191], ["H", 0.9592, 0.1666, 0.924], ["H", 0.7234, 0.6182, 0.804], ["H", 0.0853, 0.6038, 0.8107]]}, "structure_after_r2scan": {"lattice_angstrom": [[10.97, 0.0, 0.0], [-5.485, 9.5, 0.0], [0.0, 0.0, 25.074]], "sites_fractional": [["W", 0.1036, 0.5839, 0.069], ["S", 0.7698, 0.2505, 0.0062], ["S", 0.7702, 0.2509, 0.1316], ["W", 0.27, 0.917, 0.069], ["S", 0.9371, 0.5845, 0.0065], ["S", 0.9365, 0.5832, 0.1317], ["W", 0.1041, 0.0834, 0.0691], ["S", 0.7706, 0.7508, 0.0065], ["S", 0.7693, 0.7494, 0.1316], ["W", 0.269, 0.4163, 0.0682], ["S", 0.9365, 0.0826, 0.0073], ["S", 0.9369, 0.0842, 0.1316], ["W", 0.4364, 0.7503, 0.0688], ["S", 0.1027, 0.4175, 0.006], ["S", 0.1034, 0.417, 0.1313], ["W", 0.4362, 0.25, 0.0682], ["S", 0.1031, 0.9165, 0.0066], ["S", 0.104, 0.9174, 0.132], ["W", 0.6029, 0.5831, 0.0684], ["S", 0.269, 0.2494, 0.0057], ["S", 0.2706, 0.2509, 0.1313], ["W", 0.7692, 0.9165, 0.0693], ["S", 0.4364, 0.5838, 0.0058], ["S", 0.435, 0.5816, 0.1304], ["W", 0.6035, 0.0842, 0.069], ["S", 0.27, 0.7506, 0.0063], ["S", 0.2703, 0.7505, 0.1316], ["W", 0.7699, 0.4169, 0.0688], ["S", 0.4366, 0.083, 0.006], ["S", 0.4368, 0.0845, 0.1314], ["W", 0.9371, 0.7508, 0.0693], ["S", 0.6035, 0.417, 0.0058], ["S", 0.6019, 0.4156, 0.1306], ["W", 0.9366, 0.2511, 0.0689], ["S", 0.6035, 0.9174, 0.0065], ["S", 0.6027, 0.917, 0.1317], ["Be", 0.924, 0.0689, 0.5416], ["O", 0.6619, 0.832, 0.4547], ["Be", 0.7099, 0.5253, 0.3626], ["O", 0.9055, 0.0187, 0.4094], ["O", 0.1169, 0.6033, 0.6545], ["Be", 0.1344, 0.8654, 0.7512], ["O", 0.2569, 0.835, 0.7401], ["O", 0.1817, 0.1019, 0.4418], ["O", 0.4687, 0.9427, 0.3954], ["Si", 0.5214, 0.7155, 0.7414], ["O", 0.1795, 0.0059, 0.7835], ["Be", 0.9299, 0.6207, 0.5366], ["O", 0.5518, 0.6874, 0.2432], ["Be", 0.134, 0.1224, 0.764], ["O", 0.3976, 0.337, 0.4494], ["O", 0.46, 0.5446, 0.7584], ["O", 0.222, 0.4815, 0.3402], ["Be", 0.206, 0.2369, 0.4059], ["O", 0.4683, 0.4317, 0.5563], ["Si", 0.2562, 0.432, 0.2811], ["Be", 0.7912, 0.186, 0.495], ["O", 0.2856, 0.6638, 0.4227], ["O", 0.9592, 0.4344, 0.39], ["O", 0.9857, 0.7798, 0.7308], ["Si", 0.5748, 0.1715, 0.3065], ["Be", 0.5839, 0.7499, 0.6271], ["O", 0.9237, 0.38, 0.7097], ["Be", 0.984, 0.499, 0.4493], ["O", 0.4521, 0.785, 0.7795], ["O", 0.3351, 0.2477, 0.636], ["Be", 0.6316, 0.6868, 0.4256], ["O", 0.404, 0.4275, 0.277], ["Be", 0.45, 0.0133, 0.5083], ["O", 0.4284, 0.1758, 0.3094], ["O", 0.4815, 0.5884, 0.4041], ["Si", 0.295, 0.0433, 0.8358], ["O", 0.1245, 0.3126, 0.4227], ["O", 0.9657, 0.8484, 0.464], ["Si", 0.969, 0.2037, 0.8347], ["Be", 0.3464, 0.9507, 0.6919], ["O", 0.3624, 0.9402, 0.8316], ["Be", 0.4026, 0.7467, 0.5372], ["Be", 0.0146, 0.9894, 0.4364], ["O", 0.7398, 0.1591, 0.6212], ["Si", 0.7979, 0.6603, 0.6282], ["Si", 0.9118, 0.7053, 0.4336], ["O", 0.2031, 0.4685, 0.7194], ["O", 0.5534, 0.4223, 0.3579], ["Si", 0.3262, 0.2888, 0.5749], ["O", 0.1583, 0.9473, 0.3279], ["Si", 0.3174, 0.8011, 0.7944], ["O", 0.2499, 0.8909, 0.6393], ["Si", 0.378, 0.2368, 0.6963], ["Be", 0.0694, 0.246, 0.6015], ["O", 0.902, 0.8917, 0.8316], ["O", 0.9332, 0.1871, 0.5072], ["O", 0.6897, 0.9434, 0.358], ["O", 0.9952, 0.3469, 0.807], ["O", 0.734, 0.2591, 0.7844], ["O", 0.0755, 0.4659, 0.485], ["Si", 0.6621, 0.0147, 0.6595], ["Si", 0.8417, 0.9345, 0.7814], ["O", 0.4044, 0.8623, 0.495], ["O", 0.3822, 0.0996, 0.7093], ["O", 0.82, 0.9047, 0.5437], ["Si", 0.668, 0.8, 0.5177], ["Be", 0.8646, 0.2439, 0.6686], ["O", 0.9427, 0.0327, 0.2995], ["O", 0.8212, 0.0712, 0.8039], ["Be", 0.0008, 0.1934, 0.2923], ["Be", 0.057, 0.9986, 0.8467], ["O", 0.7059, 0.0958, 0.4482], ["O", 0.9411, 0.2109, 0.8966], ["O", 0.6791, 0.2882, 0.2654], ["Si", 0.1784, 0.733, 0.6115], ["O", 0.7366, 0.2666, 0.5286], ["Be", 0.7449, 0.9805, 0.4239], ["O", 0.978, 0.0883, 0.5994], ["Be", 0.8327, 0.2873, 0.3633], ["Be", 0.235, 0.568, 0.4729], ["Be", 0.2679, 0.0961, 0.3303], ["Si", 0.0862, 0.4582, 0.6803], ["Be", 0.7354, 0.4417, 0.2772], ["O", 0.9003, 0.8281, 0.6408], ["O", 0.0626, 0.7, 0.5678], ["O", 0.9143, 0.5852, 0.4741], ["O", 0.6284, 0.3158, 0.62], ["O", 0.3516, 0.5915, 0.512], ["Be", 0.3025, 0.4242, 0.7395], ["Be", 0.0562, 0.3152, 0.477], ["O", 0.9641, 0.0038, 0.7333], ["Si", 0.339, 0.1764, 0.4708], ["Be", 0.3631, 0.6188, 0.3806], ["O", 0.4476, 0.1145, 0.4623], ["Be", 0.4723, 0.443, 0.4038], ["O", 0.5365, 0.009, 0.2939], ["Si", 0.6476, 0.2102, 0.5817], ["O", 0.2669, 0.2616, 0.735], ["Be", 0.8581, 0.9368, 0.6099], ["O", 0.0854, 0.1593, 0.8202], ["O", 0.4943, 0.7121, 0.6797], ["O", 0.3297, 0.7655, 0.5882], ["O", 0.7597, 0.105, 0.7097], ["O", 0.4991, 0.0601, 0.5685], ["Be", 0.2514, 0.649, 0.3057], ["O", 0.1214, 0.2976, 0.2591], ["Be", 0.5469, 0.551, 0.2553], ["Be", 0.4045, 0.9276, 0.6093], ["O", 0.7501, 0.6434, 0.4082], ["O", 0.1998, 0.3194, 0.568], ["O", 0.6792, 0.5338, 0.2473], ["Be", 0.1181, 0.7992, 0.3381], ["Be", 0.6292, 0.553, 0.5611], ["Si", 0.8906, 0.3892, 0.775], ["Be", 0.378, 0.8204, 0.4368], ["O", 0.3128, 0.1654, 0.535], ["Be", 0.4475, 0.5308, 0.515], ["O", 0.9287, 0.2311, 0.3394], ["Si", 0.53, 0.9043, 0.3415], ["O", 0.6422, 0.641, 0.6174], ["O", 0.5358, 0.3774, 0.7089], ["O", 0.1234, 0.6675, 0.314], ["O", 0.6915, 0.815, 0.7577], ["O", 0.7198, 0.5818, 0.7719], ["O", 0.1801, 0.0134, 0.8808], ["Be", 0.8633, 0.0358, 0.3519], ["O", 0.2857, 0.5811, 0.2502], ["Be", 0.0708, 0.3685, 0.375], ["O", 0.7965, 0.5905, 0.5699], ["Be", 0.8707, 0.6208, 0.7423], ["O", 0.5572, 0.7936, 0.5619], ["Be", 0.4212, 0.3202, 0.3224], ["Be", 0.9793, 0.5728, 0.3486], ["Be", 0.5805, 0.1002, 0.4177], ["O", 0.0115, 0.7095, 0.3857], ["O", 0.0186, 0.3203, 0.6406], ["Be", 0.9541, 0.8774, 0.6986], ["O", 0.6214, 0.6329, 0.5082], ["Be", 0.74, 0.1298, 0.7684], ["O", 0.8209, 0.5155, 0.3274], ["O", 0.7933, 0.5583, 0.6768], ["O", 0.2674, 0.2355, 0.3502], ["O", 0.4123, 0.7401, 0.3314], ["O", 0.6614, 0.2085, 0.3657], ["Be", 0.5705, 0.4956, 0.7506], ["O", 0.7158, 0.9105, 0.64], ["O", 0.4246, 0.2046, 0.8324], ["O", 0.1991, 0.6631, 0.8241], ["Be", 0.6571, 0.4077, 0.6677], ["O", 0.9326, 0.5485, 0.7806], ["O", 0.4977, 0.9613, 0.6643], ["H", 0.0065, 0.9949, 0.302], ["H", 0.7557, 0.6224, 0.2349], ["H", 0.6292, 0.7686, 0.2273], ["H", 0.3894, 0.642, 0.2415], ["H", 0.513, 0.2158, 0.8199], ["H", 0.934, 0.1436, 0.9232], ["H", 0.7361, 0.6304, 0.8054], ["H", 0.1015, 0.6217, 0.8123]]}, "definitions": "The barrier for holes is the channel's valence edge less the insulator's, and that for electrons is the insulator's conduction edge less the channel's. By our own rule, the glass's valence edge passes over one filled level for every 20 anions, which in oxides usually puts it 0.2 to 0.7 eV under the highest, and with nitrogen can put it further. Its conduction edge passes over up to as many empty levels that are spread over fewer than ten atoms.", "run_times": ["r²SCAN and HSE06 on the channel in our DFT code, 2 runs (3 to 12 atoms): 22 to 28 s each on 16 vCPUs (AMD EPYC, Intel Xeon).", "melt, quench and vibrations of the glass with PET-MAD, 6 runs (138 atoms): 3,272 to 3,628 s each on 4 vCPUs (AMD EPYC).", "r²SCAN relaxation of the glass in our DFT code, 6 runs (138 atoms): 117 to 315 s each on 16 vCPUs (AMD EPYC).", "levels of the glass in our DFT code, once with HSE06 and twice with dielectric-dependent PBE0, 6 runs (138 atoms): 166 to 280 s each on 16 vCPUs (AMD EPYC, Intel Xeon).", "melt and quench of the film with PET-MAD, 16 runs (159 atoms): 1,668 to 4,202 s each on 4 vCPUs (AMD EPYC, Intel Xeon).", "relaxation of the sheet on the film with PET-MAD and D3, 16 runs (195 atoms): 290 to 954 s each on 4 vCPUs (AMD EPYC, Intel Xeon).", "r²SCAN+rVV10 relaxation of the stack in our DFT code, 16 runs (195 atoms): 58 to 148 s each on 16 vCPUs (AMD EPYC, Intel Xeon)."]}